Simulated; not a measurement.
{"series": "Mo((CH3)3CN)2Cl2* → Mo((CH3)3CN)2Cl* + Cl* on Mo(110)", "what_changes": "the layer that covers the face", "about": "These values are gathered from the members' own records, and the series may have further members that aren't given here. A pair of members is compared in the methods that have both. The methods disagree on it if two put it in opposite orders, each by more than any stated margin, and it's otherwise too close to tell if one is within that margin. Signs are counted likewise. A percentage is null where the mean size is within the margin. Agreement between methods doesn't show that they're right.", "quantities": [{"quantity": "the top above the free molecule, in eV", "methods_and_checks": ["Plane-wave PAW DFT. rev-vdW-DF2 made the structures and vibrations, from starts that learned potentials proposed, and r²SCAN+rVV10, optB88-vdW and RPBE are single points on those structures. optB88-vdW is close kin to rev-vdW-DF2, so their agreement shows little. RPBE has no dispersion, so it binds large fragments too weakly, to the slab and to each other. A star marks what is adsorbed. Energies are electronic, with no zero-point energy unless they say so. PET-MAD ran with D3 dispersion. A covered cell keeps its whole layer, and no barrier to getting through that is counted. Against 15 barriers of small molecules on Ru, Rh, Ir and NiAl, derived from measurements (three are those of functionals that match molecular beams, one of them RPBE), the mean absolute error was 0.41 eV (46% of the mean size) in rev-vdW-DF2, 0.50 (55%) in r²SCAN+rVV10, 0.35 (39%) in optB88-vdW and 0.16 (18%) in RPBE. On average rev-vdW-DF2 put the 7 from the gas 0.56 eV (77%) too low, the 5 splittings on the surface 0.29 eV (31%) too low and the 3 recombinations 0.28 eV (22%) too high. In rev-vdW-DF2, 29 differences between them of over 0.2 eV (0.87 on average) were 58% off, and 86% had the right sign. So rev-vdW-DF2 missed our pass mark (0.2 eV and 25%, with differences under 50% off and 85% right in sign). RPBE met it. Trends between faces are barely tested. No measured case had a halogen, a precursor or a large ligand, or was on Mo or a silicide. That check is of clean faces. Among spectators only two values were checked, water's binding among O on Ru and CO's barrier to burning among O on Rh (with 0.44 of a layer, against the measured 0.5), and the mean absolute error was 0.18 eV (20% of the mean size) in rev-vdW-DF2, 0.33 (37%) in r²SCAN+rVV10, 0.18 (21%) in optB88-vdW and 0.27 (30%) in RPBE. These are too few for a pass."], "members": [{"member": "none", "note": "The Mo–Cl distance is already 3.14 Å in the minimum before this saddle, which is past what counts as a bond. ", "rev-vdW-DF2": -5.42, "r²SCAN+rVV10": -6.06, "optB88-vdW": -5.31, "RPBE": -1.76}, {"member": "(CH3)3CN*, 4 in the cell, or 2.3 a nm²", "note": "Its own record lists doubts.", "rev-vdW-DF2": -3.27, "r²SCAN+rVV10": -3.91, "optB88-vdW": -3.45, "RPBE": 1.6}, {"member": "C2H5*, 6 in the cell, or 3.4 a nm²", "note": "Its own record lists doubts.", "rev-vdW-DF2": -3.9, "r²SCAN+rVV10": -4.45, "optB88-vdW": -4.18, "RPBE": -0.05}, {"member": "CH3*, 10 in the cell, or 5.7 a nm²", "note": "Its own record lists doubts.", "rev-vdW-DF2": -2.25, "r²SCAN+rVV10": -2.69, "optB88-vdW": -2.58, "RPBE": 1.69}, {"member": "Cl*, 12 in the cell, or 6.8 a nm²", "note": "The Mo–Cl distance is already 3.13 Å in the minimum before this saddle, which is past what counts as a bond. Its own record lists doubts.", "rev-vdW-DF2": -1.67, "r²SCAN+rVV10": -2.0, "optB88-vdW": -1.74, "RPBE": 1.97}, {"member": "CO*, 16 in the cell, or 9.1 a nm²", "note": "On the lowest proposed path DFT found no saddle, and its start relaxed straight to the products. Its own record lists doubts.", "r²SCAN+rVV10": -3.22, "optB88-vdW": -2.76, "RPBE": 1.76}, {"member": "NH*, 16 in the cell, or 9.1 a nm²", "note": "In DFT a rough band between a minimum of the reactants and one of the products showed no saddle above both, so the top is the highest minimum on it. Its own record lists doubts. ", "rev-vdW-DF2": -3.07, "r²SCAN+rVV10": -3.64, "optB88-vdW": -3.13, "RPBE": 0.79}, {"member": "H*, 20 in the cell, or 11.4 a nm²", "note": "Its own record lists doubts.", "rev-vdW-DF2": -3.67, "r²SCAN+rVV10": -4.15, "optB88-vdW": -3.7, "RPBE": -0.28}, {"member": "O*, 20 in the cell, or 11.4 a nm²", "note": "Its own record lists doubts. ", "r²SCAN+rVV10": -1.65, "optB88-vdW": -1.3, "RPBE": 2.58}, {"member": "Si*, 20 in the cell, or 11.4 a nm²", "note": "Its own record lists doubts.", "rev-vdW-DF2": -2.23, "optB88-vdW": -2.27, "RPBE": 0.55}, {"member": "Al*, 25 in the cell, or 14.3 a nm²", "note": "Its own record lists doubts.", "rev-vdW-DF2": -2.51, "r²SCAN+rVV10": -2.92, "optB88-vdW": -2.62, "RPBE": -0.19}, {"member": "Zn*, 25 in the cell, or 14.3 a nm²", "note": "Its own record lists doubts.", "rev-vdW-DF2": -1.38, "r²SCAN+rVV10": -1.97, "optB88-vdW": -1.59, "RPBE": 0.81}, {"member": "B*, 42 in the cell, or 24.0 a nm²", "note": "Its own record lists doubts.", "rev-vdW-DF2": -3.11, "r²SCAN+rVV10": -3.12, "optB88-vdW": -2.96, "RPBE": 0.5}]}]}